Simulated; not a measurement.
{"material": "amorphous In₀.₈Hf₀.₂O₁.₆ on GaN", "family": "amorphous insulators on GaN and silicon carbide", "design": {"channel": "GaN", "host": "In", "guest": "Hf", "share": 0.2, "nitrogen": 0}, "what": "one periodic stack of amorphous In₀.₈Hf₀.₂O₁.₆ and GaN(0001), with two interfaces", "formula": "Ga120Hf9In36H18N120O81", "method": "Quenched from the melt with the learned potential PET-MAD, and partly relaxed in r²SCAN with the channel's inner planes held. The barriers use this stack's line-up, HSE06 edges for the channel, and dielectric-dependent PBE0 edges for the vibrating glass. The channel is two mirrored halves, whose backs are capped with hydrogen and face each other across a gap.", "check_against_measurements": {"summary": "Barriers for holes were compared with 18 photoemission values from three groups, mostly of simple oxides on GaN. A change of insulator within one group's values was 0.63 eV off, against 1.03 eV for predicting no change, but among the metal oxides alone it was hardly better than predicting no change. Barriers for electrons failed the same check (1.6 eV off, no better than no change), and oxynitrides, the interface's own dipole and the other properties are unchecked.", "properties": {"barrier for holes": {"bar": "missed, with an error in a change of 0.63 eV, where 0.5 was allowed and predicting no change gives 1.03", "least_change_taken_as_resolved": "0.65 eV"}}, "failed": {"barrier for electrons": "an error in a change of 1.63 eV, against a bar of 0.50 and 1.60 for predicting no change"}}, "known_limit": "Against 12 measured cases on GaN and SiC, ten of this method's conduction edges were within about 0.8 eV, as often high as low. MgO's was about 3 eV too low, and that of an oxide of Al and Ti 1.5 eV too high. So a change in the barrier for electrons between insulators was no better than predicting none.", "caveats": ["By our own rule, a cell is partly crystallised if its cations' strongest Bragg peak is over half a perfect crystal's. Glassy ones have 0.15 to 0.4 of it, and some lie between.", "The hybrid's gaps of these glasses can miss those of real films by about 2 eV either way. Silica's is 9.9 eV against a measured 8.9 (Afanas'ev and Stesmans, 2000), and MgO's barriers on GaN are 2.3 eV for holes and 0.1 for electrons, against a measured 1.2 and 2.8 (Supardan and colleagues, 2019)."], "quench_ps": 13.8, "partly_crystallised": false, "strongest_bragg_peak_of_the_cations": 0.388, "barriers_ev": {"electrons": -1.078, "holes": 1.113}, "r2scan_gap_at_one_k_point_ev": 1.614, "largest_force_left_ev_angstrom": 0.035, "structure_from_learned_potential": {"lattice_angstrom": [[9.567, 5.524, 0.0], [-9.567, 5.524, 0.0], [0.0, 0.0, 47.127]], "sites_fractional": [["Ga", 0.0038, 0.5074, 0.5935], ["Ga", 0.1659, 0.8353, 0.5929], ["Ga", 0.9996, 0.0068, 0.5948], ["Ga", 0.1682, 0.339, 0.595], ["Ga", 0.3359, 0.6746, 0.5957], ["Ga", 0.3339, 0.1725, 0.5953], ["Ga", 0.5006, 0.5071, 0.5954], ["Ga", 0.6679, 0.8415, 0.5967], ["Ga", 0.4975, 0.0055, 0.5964], ["Ga", 0.6669, 0.341, 0.5948], ["Ga", 0.8372, 0.6771, 0.596], ["Ga", 0.833, 0.1719, 0.5951], ["N", 0.1705, 0.6709, 0.5803], ["N", 0.3342, 0.0068, 0.5812], ["N", 0.1678, 0.1718, 0.5816], ["N", 0.3343, 0.5059, 0.5818], ["N", 0.502, 0.841, 0.5821], ["N", 0.4992, 0.3395, 0.5818], ["N", 0.6677, 0.6738, 0.5825], ["N", 0.8319, 0.0053, 0.5814], ["N", 0.6659, 0.1721, 0.5822], ["N", 0.8355, 0.5091, 0.5817], ["N", 0.0002, 0.8404, 0.5811], ["N", 0.0005, 0.3363, 0.5814], ["Ga", 0.1678, 0.667, 0.5397], ["Ga", 0.3342, 0.0012, 0.5403], ["Ga", 0.1669, 0.1671, 0.5404], ["Ga", 0.3335, 0.5009, 0.5405], ["Ga", 0.5004, 0.8344, 0.5408], ["Ga", 0.4997, 0.334, 0.5404], ["Ga", 0.667, 0.6679, 0.5409], ["Ga", 0.8327, 0.0002, 0.5404], ["Ga", 0.6663, 0.167, 0.5407], ["Ga", 0.8335, 0.5015, 0.5404], ["Ga", 0.9994, 0.8339, 0.5401], ["Ga", 1.0, 0.3332, 0.5402], ["N", 0.0, 0.5, 0.5267], ["N", 0.1667, 0.8333, 0.5267], ["N", 0.0, 0.0, 0.5267], ["N", 0.1667, 0.3333, 0.5267], ["N", 0.3333, 0.6667, 0.5267], ["N", 0.3333, 0.1667, 0.5267], ["N", 0.5, 0.5, 0.5267], ["N", 0.6667, 0.8333, 0.5267], ["N", 0.5, 0.0, 0.5267], ["N", 0.6667, 0.3333, 0.5267], ["N", 0.8333, 0.6667, 0.5267], ["N", 0.8333, 0.1667, 0.5267], ["Ga", 0.0, 0.5, 0.4851], ["Ga", 0.1667, 0.8333, 0.4851], ["Ga", 0.0, 0.0, 0.4851], ["Ga", 0.1667, 0.3333, 0.4851], ["Ga", 0.3333, 0.6667, 0.4851], ["Ga", 0.3333, 0.1667, 0.4851], ["Ga", 0.5, 0.5, 0.4851], ["Ga", 0.6667, 0.8333, 0.4851], ["Ga", 0.5, 0.0, 0.4851], ["Ga", 0.6667, 0.3333, 0.4851], ["Ga", 0.8333, 0.6667, 0.4851], ["Ga", 0.8333, 0.1667, 0.4851], ["N", 0.1667, 0.6667, 0.4716], ["N", 0.3333, 1.0, 0.4716], ["N", 0.1667, 0.1667, 0.4716], ["N", 0.3333, 0.5, 0.4716], ["N", 0.5, 0.8333, 0.4716], ["N", 0.5, 0.3333, 0.4716], ["N", 0.6667, 0.6667, 0.4716], ["N", 0.8333, 1.0, 0.4716], ["N", 0.6667, 0.1667, 0.4716], ["N", 0.8333, 0.5, 0.4716], ["N", 0.0, 0.8333, 0.4716], ["N", 1.0, 0.3333, 0.4716], ["Ga", 0.1667, 0.6667, 0.43], ["Ga", 0.3333, 1.0, 0.43], ["Ga", 0.1667, 0.1667, 0.43], ["Ga", 0.3333, 0.5, 0.43], ["Ga", 0.5, 0.8333, 0.43], ["Ga", 0.5, 0.3333, 0.43], ["Ga", 0.6667, 0.6667, 0.43], ["Ga", 0.8333, 1.0, 0.43], ["Ga", 0.6667, 0.1667, 0.43], ["Ga", 0.8333, 0.5, 0.43], ["Ga", 0.0, 0.8333, 0.43], ["Ga", 1.0, 0.3333, 0.43], ["N", 0.0, 0.5, 0.4164], ["N", 0.1667, 0.8333, 0.4164], ["N", 0.0, 0.0, 0.4164], ["N", 0.1667, 0.3333, 0.4164], ["N", 0.3333, 0.6667, 0.4164], ["N", 0.3333, 0.1667, 0.4164], ["N", 0.5, 0.5, 0.4164], ["N", 0.6667, 0.8333, 0.4164], ["N", 0.5, 0.0, 0.4164], ["N", 0.6667, 0.3333, 0.4164], ["N", 0.8333, 0.6667, 0.4164], ["N", 0.8333, 0.1667, 0.4164], ["Ga", 0.0, 0.5, 0.3749], ["Ga", 0.1667, 0.8333, 0.3749], ["Ga", 0.0, 0.0, 0.3749], ["Ga", 0.1667, 0.3333, 0.3749], ["Ga", 0.3333, 0.6667, 0.3749], ["Ga", 0.3333, 0.1667, 0.3749], ["Ga", 0.5, 0.5, 0.3749], ["Ga", 0.6667, 0.8333, 0.3749], ["Ga", 0.5, 0.0, 0.3749], ["Ga", 0.6667, 0.3333, 0.3749], ["Ga", 0.8333, 0.6667, 0.3749], ["Ga", 0.8333, 0.1667, 0.3749], ["N", 0.1667, 0.6667, 0.3613], ["N", 0.3333, 1.0, 0.3613], ["N", 0.1667, 0.1667, 0.3613], ["N", 0.3333, 0.5, 0.3613], ["N", 0.5, 0.8333, 0.3613], ["N", 0.5, 0.3333, 0.3613], ["N", 0.6667, 0.6667, 0.3613], ["N", 0.8333, 1.0, 0.3613], ["N", 0.6667, 0.1667, 0.3613], ["N", 0.8333, 0.5, 0.3613], ["N", 0.0, 0.8333, 0.3613], ["N", 1.0, 0.3333, 0.3613], ["H", 0.3333, 1.0, 0.3397], ["H", 0.1667, 0.1667, 0.3397], ["H", 0.3333, 0.5, 0.3397], ["H", 0.5, 0.8333, 0.3397], ["H", 0.6667, 0.6667, 0.3397], ["H", 0.6667, 0.1667, 0.3397], ["H", 0.8333, 0.5, 0.3397], ["H", 0.0, 0.8333, 0.3397], ["H", 1.0, 0.3333, 0.3397], ["Ga", 0.9956, 0.4928, 0.0008], ["Ga", 0.1667, 0.8264, 0.9974], ["Ga", 0.0007, 0.9992, 0.9998], ["Ga", 0.1654, 0.3322, 0.0006], ["Ga", 0.3337, 0.6631, 0.0002], ["Ga", 0.3341, 0.1654, 0.9987], ["Ga", 0.5018, 0.4981, 0.0006], ["Ga", 0.6729, 0.8285, 0.0006], ["Ga", 0.5004, 0.9952, 0.9983], ["Ga", 0.6629, 0.3263, 1.0], ["Ga", 0.832, 0.662, 0.0015], ["Ga", 0.8315, 0.1655, 0.9991], ["N", 0.165, 0.6622, 0.0131], ["N", 0.3319, 0.9949, 0.0115], ["N", 0.1677, 0.1647, 0.0133], ["N", 0.3342, 0.4977, 0.0137], ["N", 0.5027, 0.8307, 0.0129], ["N", 0.4993, 0.3302, 0.0138], ["N", 0.6665, 0.6616, 0.0151], ["N", 0.8352, 0.0001, 0.0133], ["N", 0.6636, 0.1598, 0.0137], ["N", 0.8299, 0.4942, 0.0139], ["N", 0.0029, 0.8319, 0.0127], ["N", 0.9984, 0.3293, 0.0144], ["Ga", 0.1663, 0.6665, 0.0547], ["Ga", 0.3333, 0.9994, 0.0539], ["Ga", 0.1672, 0.1664, 0.0547], ["Ga", 0.3336, 0.4998, 0.055], ["Ga", 0.5007, 0.8337, 0.0545], ["Ga", 0.5001, 0.3328, 0.0549], ["Ga", 0.6664, 0.666, 0.0557], ["Ga", 0.8338, 0.0006, 0.0547], ["Ga", 0.6663, 0.1654, 0.0548], ["Ga", 0.8326, 0.4988, 0.0551], ["Ga", 0.0012, 0.8336, 0.0545], ["Ga", 0.9997, 0.3325, 0.0552], ["N", 0.0, 0.5, 0.0687], ["N", 0.1667, 0.8333, 0.0687], ["N", 0.0, 0.0, 0.0687], ["N", 0.1667, 0.3333, 0.0687], ["N", 0.3333, 0.6667, 0.0687], ["N", 0.3333, 0.1667, 0.0687], ["N", 0.5, 0.5, 0.0687], ["N", 0.6667, 0.8333, 0.0687], ["N", 0.5, 0.0, 0.0687], ["N", 0.6667, 0.3333, 0.0687], ["N", 0.8333, 0.6667, 0.0687], ["N", 0.8333, 0.1667, 0.0687], ["Ga", 0.0, 0.5, 0.1102], ["Ga", 0.1667, 0.8333, 0.1102], ["Ga", 0.0, 0.0, 0.1102], ["Ga", 0.1667, 0.3333, 0.1102], ["Ga", 0.3333, 0.6667, 0.1102], ["Ga", 0.3333, 0.1667, 0.1102], ["Ga", 0.5, 0.5, 0.1102], ["Ga", 0.6667, 0.8333, 0.1102], ["Ga", 0.5, 0.0, 0.1102], ["Ga", 0.6667, 0.3333, 0.1102], ["Ga", 0.8333, 0.6667, 0.1102], ["Ga", 0.8333, 0.1667, 0.1102], ["N", 0.1667, 0.6667, 0.1238], ["N", 0.3333, 1.0, 0.1238], ["N", 0.1667, 0.1667, 0.1238], ["N", 0.3333, 0.5, 0.1238], ["N", 0.5, 0.8333, 0.1238], ["N", 0.5, 0.3333, 0.1238], ["N", 0.6667, 0.6667, 0.1238], ["N", 0.8333, 1.0, 0.1238], ["N", 0.6667, 0.1667, 0.1238], ["N", 0.8333, 0.5, 0.1238], ["N", 0.0, 0.8333, 0.1238], ["N", 1.0, 0.3333, 0.1238], ["Ga", 0.1667, 0.6667, 0.1653], ["Ga", 0.3333, 1.0, 0.1653], ["Ga", 0.1667, 0.1667, 0.1653], ["Ga", 0.3333, 0.5, 0.1653], ["Ga", 0.5, 0.8333, 0.1653], ["Ga", 0.5, 0.3333, 0.1653], ["Ga", 0.6667, 0.6667, 0.1653], ["Ga", 0.8333, 1.0, 0.1653], ["Ga", 0.6667, 0.1667, 0.1653], ["Ga", 0.8333, 0.5, 0.1653], ["Ga", 0.0, 0.8333, 0.1653], ["Ga", 1.0, 0.3333, 0.1653], ["N", 0.0, 0.5, 0.1789], ["N", 0.1667, 0.8333, 0.1789], ["N", 0.0, 0.0, 0.1789], ["N", 0.1667, 0.3333, 0.1789], ["N", 0.3333, 0.6667, 0.1789], ["N", 0.3333, 0.1667, 0.1789], ["N", 0.5, 0.5, 0.1789], ["N", 0.6667, 0.8333, 0.1789], ["N", 0.5, 0.0, 0.1789], ["N", 0.6667, 0.3333, 0.1789], ["N", 0.8333, 0.6667, 0.1789], ["N", 0.8333, 0.1667, 0.1789], ["Ga", 0.0, 0.5, 0.2204], ["Ga", 0.1667, 0.8333, 0.2204], ["Ga", 0.0, 0.0, 0.2204], ["Ga", 0.1667, 0.3333, 0.2204], ["Ga", 0.3333, 0.6667, 0.2204], ["Ga", 0.3333, 0.1667, 0.2204], ["Ga", 0.5, 0.5, 0.2204], ["Ga", 0.6667, 0.8333, 0.2204], ["Ga", 0.5, 0.0, 0.2204], ["Ga", 0.6667, 0.3333, 0.2204], ["Ga", 0.8333, 0.6667, 0.2204], ["Ga", 0.8333, 0.1667, 0.2204], ["N", 0.1667, 0.6667, 0.234], ["N", 0.3333, 1.0, 0.234], ["N", 0.1667, 0.1667, 0.234], ["N", 0.3333, 0.5, 0.234], ["N", 0.5, 0.8333, 0.234], ["N", 0.5, 0.3333, 0.234], ["N", 0.6667, 0.6667, 0.234], ["N", 0.8333, 1.0, 0.234], ["N", 0.6667, 0.1667, 0.234], ["N", 0.8333, 0.5, 0.234], ["N", 0.0, 0.8333, 0.234], ["N", 1.0, 0.3333, 0.234], ["H", 0.3333, 1.0, 0.2557], ["H", 0.1667, 0.1667, 0.2557], ["H", 0.3333, 0.5, 0.2557], ["H", 0.5, 0.8333, 0.2557], ["H", 0.6667, 0.6667, 0.2557], ["H", 0.6667, 0.1667, 0.2557], ["H", 0.8333, 0.5, 0.2557], ["H", 0.0, 0.8333, 0.2557], ["H", 1.0, 0.3333, 0.2557], ["Hf", 0.6723, 0.6197, 0.9342], ["Hf", 0.2331, 0.4144, 0.8201], ["O", 0.795, 0.6325, 0.748], ["O", 0.0059, 0.3621, 0.6805], ["O", 0.7813, 0.0027, 0.8645], ["O", 0.1691, 0.7126, 0.6862], ["O", 0.2443, 0.5583, 0.9053], ["O", 0.1724, 0.2316, 0.6933], ["O", 0.4744, 0.7873, 0.8596], ["O", 0.5766, 0.7165, 0.9128], ["In", 0.0771, 0.4132, 0.8807], ["In", 0.0874, 0.0633, 0.8158], ["O", 0.463, 0.3122, 0.8461], ["In", 0.998, 0.8338, 0.9406], ["O", 0.0398, 0.3374, 0.8028], ["O", 0.27, 0.0898, 0.743], ["In", 0.6857, 0.874, 0.8317], ["O", 0.5106, 0.499, 0.961], ["O", 0.6738, 0.3608, 0.6333], ["O", 0.8421, 0.1849, 0.9602], ["O", 0.5935, 0.2746, 0.7441], ["Hf", 0.3413, 0.7399, 0.8279], ["O", 0.1659, 0.3368, 0.9617], ["O", 0.4406, 0.9153, 0.753], ["O", 0.9782, 0.5202, 0.9069], ["O", 0.8484, 0.0103, 0.6817], ["O", 0.8808, 0.0111, 0.8035], ["In", 0.5909, 0.108, 0.7708], ["O", 0.0539, 0.9043, 0.7881], ["O", 0.6809, 0.8056, 0.9623], ["O", 0.9804, 0.4787, 0.9619], ["In", 0.0092, 0.19, 0.6592], ["O", 0.0108, 0.5077, 0.6319], ["O", 0.5127, 0.3788, 0.6873], ["O", 0.175, 0.5543, 0.8429], ["O", 0.3872, 0.0143, 0.692], ["O", 0.7557, 0.1132, 0.7423], ["Hf", 0.8206, 0.3385, 0.9347], ["O", 0.6436, 0.7651, 0.7471], ["O", 0.3492, 0.1811, 0.9598], ["In", 0.2499, 0.4176, 0.7201], ["In", 0.1731, 0.5607, 0.6602], ["O", 0.4385, 0.5443, 0.8363], ["O", 0.9253, 0.2548, 0.908], ["O", 0.545, 0.8627, 0.6924], ["O", 0.828, 0.1792, 0.635], ["In", 0.3312, 0.3437, 0.9392], ["O", 0.706, 0.2018, 0.6865], ["O", 0.4251, 0.4413, 0.7422], ["In", 0.4249, 0.605, 0.8821], ["O", 0.2886, 0.6004, 0.7926], ["O", 0.6666, 0.8552, 0.6362], ["O", 0.8369, 0.705, 0.6352], ["In", 0.5075, 0.6924, 0.6612], ["O", 0.151, 0.7994, 0.9568], ["O", 0.2101, 0.0713, 0.8483], ["In", 0.5251, 0.8207, 0.9429], ["O", 0.5892, 0.1044, 0.847], ["In", 0.2419, 0.9222, 0.7743], ["In", 0.8437, 0.8154, 0.7757], ["Hf", 0.7359, 0.1462, 0.874], ["O", 0.9337, 0.8239, 0.7056], ["O", 0.93, 0.0078, 0.7451], ["Hf", 0.2833, 0.9848, 0.6546], ["O", 0.8645, 0.7473, 0.9071], ["O", 0.5312, 0.8545, 0.8032], ["O", 0.706, 0.4652, 0.9186], ["In", 0.8801, 0.2941, 0.717], ["In", 0.9149, 0.4172, 0.8206], ["O", 0.7738, 0.2694, 0.7882], ["In", 0.0993, 0.0348, 0.7174], ["In", 0.9813, 0.6655, 0.7119], ["O", 0.0037, 0.0027, 0.96], ["O", 0.1528, 0.7596, 0.7438], ["O", 0.8278, 0.6689, 0.9628], ["O", 0.1752, 0.3397, 0.6344], ["O", 0.6603, 0.2948, 0.9618], ["In", 0.3377, 0.3393, 0.6601], ["In", 0.533, 0.2148, 0.7031], ["O", 0.3026, 0.6252, 0.7348], ["In", 0.6794, 0.5232, 0.6581], ["Hf", 0.9007, 0.8638, 0.6641], ["In", 0.6475, 0.0187, 0.659], ["O", 0.7096, 0.7149, 0.8121], ["O", 0.167, 0.2012, 0.9113], ["In", 0.4076, 0.0942, 0.8364], ["O", 0.4818, 0.0111, 0.6355], ["O", 0.1666, 0.8295, 0.6309], ["In", 0.7725, 0.4505, 0.7677], ["O", 0.6738, 0.6859, 0.6841], ["O", 0.9684, 0.5649, 0.7905], ["In", 0.0017, 0.1691, 0.9379], ["O", 0.503, 0.5123, 0.6353], ["O", 0.0621, 0.3387, 0.7435], ["O", 0.3313, 0.1696, 0.6353], ["O", 0.2408, 0.2622, 0.7963], ["In", 0.4025, 0.2731, 0.7683], ["O", 0.4919, 0.9784, 0.9581], ["O", 0.379, 0.132, 0.8981], ["O", 0.5928, 0.426, 0.7905], ["In", 0.9273, 0.1742, 0.7738], ["In", 0.8395, 0.3669, 0.6555], ["In", 0.7384, 0.9363, 0.7199], ["In", 0.4845, 0.1417, 0.9345], ["In", 0.1131, 0.5548, 0.7623], ["O", 0.3467, 0.6806, 0.6345], ["In", 0.617, 0.5796, 0.7237], ["O", 0.1767, 0.3141, 0.857], ["O", 0.3296, 0.5186, 0.6806], ["O", 0.9788, 0.0157, 0.6333], ["In", 0.4612, 0.735, 0.7662], ["In", 0.3383, 0.8219, 0.7139], ["O", 0.4214, 0.1147, 0.791], ["Hf", 0.5991, 0.5007, 0.8281], ["O", 0.2836, 0.8742, 0.8185], ["O", 0.8821, 0.3336, 0.859], ["O", 0.4291, 0.4299, 0.8992], ["O", 0.8293, 0.5143, 0.6837], ["Hf", 0.3025, 0.2349, 0.8782], ["O", 0.926, 0.4796, 0.7354], ["O", 0.7779, 0.5254, 0.8451], ["O", 0.1163, 0.9778, 0.6732], ["In", 0.1532, 0.6163, 0.9378], ["O", 0.6623, 0.175, 0.9111], ["O", 0.3349, 0.671, 0.961], ["In", 0.8439, 0.5691, 0.8856]]}, "structure_after_r2scan": {"lattice_angstrom": [[9.567, 5.524, 0.0], [-9.567, 5.524, 0.0], [0.0, 0.0, 47.127]], "sites_fractional": [["Ga", 0.0014, 0.5034, 0.594], ["Ga", 0.1646, 0.8318, 0.5934], ["Ga", 0.9979, 0.0028, 0.5949], ["Ga", 0.1665, 0.3358, 0.5953], ["Ga", 0.334, 0.6708, 0.5958], ["Ga", 0.3323, 0.1694, 0.5952], ["Ga", 0.499, 0.5032, 0.5954], ["Ga", 0.6659, 0.8375, 0.5966], ["Ga", 0.4962, 0.0024, 0.5965], ["Ga", 0.6656, 0.337, 0.5948], ["Ga", 0.8354, 0.6729, 0.5961], ["Ga", 0.8312, 0.1679, 0.5952], ["N", 0.1683, 0.6673, 0.5807], ["N", 0.3326, 0.0036, 0.5815], ["N", 0.1659, 0.1688, 0.5819], ["N", 0.333, 0.5026, 0.582], ["N", 0.5001, 0.8377, 0.5823], ["N", 0.4983, 0.3363, 0.5819], ["N", 0.6663, 0.6703, 0.5826], ["N", 0.8306, 0.0018, 0.5816], ["N", 0.6646, 0.1687, 0.5823], ["N", 0.8338, 0.5055, 0.5819], ["N", 0.9989, 0.8368, 0.5815], ["N", 0.9988, 0.3331, 0.5817], ["Ga", 0.1674, 0.6666, 0.5399], ["Ga", 0.3339, 0.0008, 0.5403], ["Ga", 0.1666, 0.1669, 0.5404], ["Ga", 0.3333, 0.5005, 0.5405], ["Ga", 0.5002, 0.8341, 0.5408], ["Ga", 0.4996, 0.3337, 0.5404], ["Ga", 0.6668, 0.6675, 0.5408], ["Ga", 0.8325, 1.0, 0.5404], ["Ga", 0.6662, 0.1665, 0.5406], ["Ga", 0.8335, 0.5012, 0.5404], ["Ga", 0.9994, 0.8336, 0.5402], ["Ga", 0.9999, 0.3329, 0.5403], ["N", 0.0, 0.5, 0.5267], ["N", 0.1667, 0.8333, 0.5267], ["N", 0.0, 0.0, 0.5267], ["N", 0.1667, 0.3333, 0.5267], ["N", 0.3333, 0.6667, 0.5267], ["N", 0.3333, 0.1667, 0.5267], ["N", 0.5, 0.5, 0.5267], ["N", 0.6667, 0.8333, 0.5267], ["N", 0.5, 0.0, 0.5267], ["N", 0.6667, 0.3333, 0.5267], ["N", 0.8333, 0.6667, 0.5267], ["N", 0.8333, 0.1667, 0.5267], ["Ga", 0.0, 0.5, 0.4851], ["Ga", 0.1667, 0.8333, 0.4851], ["Ga", 0.0, 0.0, 0.4851], ["Ga", 0.1667, 0.3333, 0.4851], ["Ga", 0.3333, 0.6667, 0.4851], ["Ga", 0.3333, 0.1667, 0.4851], ["Ga", 0.5, 0.5, 0.4851], ["Ga", 0.6667, 0.8333, 0.4851], ["Ga", 0.5, 0.0, 0.4851], ["Ga", 0.6667, 0.3333, 0.4851], ["Ga", 0.8333, 0.6667, 0.4851], ["Ga", 0.8333, 0.1667, 0.4851], ["N", 0.1667, 0.6667, 0.4716], ["N", 0.3333, 1.0, 0.4716], ["N", 0.1667, 0.1667, 0.4716], ["N", 0.3333, 0.5, 0.4716], ["N", 0.5, 0.8333, 0.4716], ["N", 0.5, 0.3333, 0.4716], ["N", 0.6667, 0.6667, 0.4716], ["N", 0.8333, 1.0, 0.4716], ["N", 0.6667, 0.1667, 0.4716], ["N", 0.8333, 0.5, 0.4716], ["N", 0.0, 0.8333, 0.4716], ["N", 1.0, 0.3333, 0.4716], ["Ga", 0.1667, 0.6667, 0.43], ["Ga", 0.3333, 1.0, 0.43], ["Ga", 0.1667, 0.1667, 0.43], ["Ga", 0.3333, 0.5, 0.43], ["Ga", 0.5, 0.8333, 0.43], ["Ga", 0.5, 0.3333, 0.43], ["Ga", 0.6667, 0.6667, 0.43], ["Ga", 0.8333, 1.0, 0.43], ["Ga", 0.6667, 0.1667, 0.43], ["Ga", 0.8333, 0.5, 0.43], ["Ga", 0.0, 0.8333, 0.43], ["Ga", 1.0, 0.3333, 0.43], ["N", 0.0, 0.5, 0.4164], ["N", 0.1667, 0.8333, 0.4164], ["N", 0.0, 0.0, 0.4164], ["N", 0.1667, 0.3333, 0.4164], ["N", 0.3333, 0.6667, 0.4164], ["N", 0.3333, 0.1667, 0.4164], ["N", 0.5, 0.5, 0.4164], ["N", 0.6667, 0.8333, 0.4164], ["N", 0.5, 0.0, 0.4164], ["N", 0.6667, 0.3333, 0.4164], ["N", 0.8333, 0.6667, 0.4164], ["N", 0.8333, 0.1667, 0.4164], ["Ga", 0.0, 0.5, 0.3749], ["Ga", 0.1667, 0.8333, 0.3749], ["Ga", 0.0, 0.0, 0.3749], ["Ga", 0.1667, 0.3333, 0.3749], ["Ga", 0.3333, 0.6667, 0.3749], ["Ga", 0.3333, 0.1667, 0.3749], ["Ga", 0.5, 0.5, 0.3749], ["Ga", 0.6667, 0.8333, 0.3749], ["Ga", 0.5, 0.0, 0.3749], ["Ga", 0.6667, 0.3333, 0.3749], ["Ga", 0.8333, 0.6667, 0.3749], ["Ga", 0.8333, 0.1667, 0.3749], ["N", 0.1667, 0.6667, 0.3613], ["N", 0.3333, 1.0, 0.3613], ["N", 0.1667, 0.1667, 0.3613], ["N", 0.3333, 0.5, 0.3613], ["N", 0.5, 0.8333, 0.3613], ["N", 0.5, 0.3333, 0.3613], ["N", 0.6667, 0.6667, 0.3613], ["N", 0.8333, 1.0, 0.3613], ["N", 0.6667, 0.1667, 0.3613], ["N", 0.8333, 0.5, 0.3613], ["N", 0.0, 0.8333, 0.3613], ["N", 1.0, 0.3333, 0.3613], ["H", 0.3333, 1.0, 0.3397], ["H", 0.1667, 0.1667, 0.3397], ["H", 0.3333, 0.5, 0.3397], ["H", 0.5, 0.8333, 0.3397], ["H", 0.6667, 0.6667, 0.3397], ["H", 0.6667, 0.1667, 0.3397], ["H", 0.8333, 0.5, 0.3397], ["H", 0.0, 0.8333, 0.3397], ["H", 1.0, 0.3333, 0.3397], ["Ga", 0.9969, 0.4938, 0.001], ["Ga", 0.1675, 0.8276, 0.9977], ["Ga", 0.0018, 0.0008, 0.0001], ["Ga", 0.1667, 0.3335, 0.0009], ["Ga", 0.3349, 0.6645, 0.0004], ["Ga", 0.3353, 0.1661, 0.999], ["Ga", 0.5032, 0.4988, 0.0008], ["Ga", 0.6738, 0.8293, 0.0007], ["Ga", 0.5017, 0.9962, 0.9984], ["Ga", 0.6644, 0.3275, 0.0002], ["Ga", 0.8334, 0.6635, 0.0018], ["Ga", 0.8324, 0.1665, 0.9993], ["N", 0.1661, 0.6633, 0.0131], ["N", 0.3332, 0.9959, 0.0117], ["N", 0.1693, 0.1661, 0.0134], ["N", 0.3359, 0.4992, 0.0137], ["N", 0.5039, 0.8317, 0.0129], ["N", 0.5005, 0.331, 0.0139], ["N", 0.6678, 0.6625, 0.0152], ["N", 0.8359, 0.0009, 0.0134], ["N", 0.6647, 0.1609, 0.0138], ["N", 0.8313, 0.4954, 0.0139], ["N", 0.0041, 0.8333, 0.0128], ["N", 0.9997, 0.3303, 0.0144], ["Ga", 0.1665, 0.6666, 0.0547], ["Ga", 0.3334, 0.9994, 0.054], ["Ga", 0.1674, 0.1667, 0.0548], ["Ga", 0.3338, 0.5, 0.0551], ["Ga", 0.5008, 0.8338, 0.0546], ["Ga", 0.5002, 0.333, 0.055], ["Ga", 0.6665, 0.666, 0.0558], ["Ga", 0.8338, 0.0008, 0.0548], ["Ga", 0.6664, 0.1655, 0.0549], ["Ga", 0.8326, 0.499, 0.0552], ["Ga", 0.0013, 0.8339, 0.0547], ["Ga", 0.9997, 0.3326, 0.0553], ["N", 0.0, 0.5, 0.0687], ["N", 0.1667, 0.8333, 0.0687], ["N", 0.0, 0.0, 0.0687], ["N", 0.1667, 0.3333, 0.0687], ["N", 0.3333, 0.6667, 0.0687], ["N", 0.3333, 0.1667, 0.0687], ["N", 0.5, 0.5, 0.0687], ["N", 0.6667, 0.8333, 0.0687], ["N", 0.5, 0.0, 0.0687], ["N", 0.6667, 0.3333, 0.0687], ["N", 0.8333, 0.6667, 0.0687], ["N", 0.8333, 0.1667, 0.0687], ["Ga", 0.0, 0.5, 0.1102], ["Ga", 0.1667, 0.8333, 0.1102], ["Ga", 0.0, 0.0, 0.1102], ["Ga", 0.1667, 0.3333, 0.1102], ["Ga", 0.3333, 0.6667, 0.1102], ["Ga", 0.3333, 0.1667, 0.1102], ["Ga", 0.5, 0.5, 0.1102], ["Ga", 0.6667, 0.8333, 0.1102], ["Ga", 0.5, 0.0, 0.1102], ["Ga", 0.6667, 0.3333, 0.1102], ["Ga", 0.8333, 0.6667, 0.1102], ["Ga", 0.8333, 0.1667, 0.1102], ["N", 0.1667, 0.6667, 0.1238], ["N", 0.3333, 1.0, 0.1238], ["N", 0.1667, 0.1667, 0.1238], ["N", 0.3333, 0.5, 0.1238], ["N", 0.5, 0.8333, 0.1238], ["N", 0.5, 0.3333, 0.1238], ["N", 0.6667, 0.6667, 0.1238], ["N", 0.8333, 1.0, 0.1238], ["N", 0.6667, 0.1667, 0.1238], ["N", 0.8333, 0.5, 0.1238], ["N", 0.0, 0.8333, 0.1238], ["N", 1.0, 0.3333, 0.1238], ["Ga", 0.1667, 0.6667, 0.1653], ["Ga", 0.3333, 1.0, 0.1653], ["Ga", 0.1667, 0.1667, 0.1653], ["Ga", 0.3333, 0.5, 0.1653], ["Ga", 0.5, 0.8333, 0.1653], ["Ga", 0.5, 0.3333, 0.1653], ["Ga", 0.6667, 0.6667, 0.1653], ["Ga", 0.8333, 1.0, 0.1653], ["Ga", 0.6667, 0.1667, 0.1653], ["Ga", 0.8333, 0.5, 0.1653], ["Ga", 0.0, 0.8333, 0.1653], ["Ga", 1.0, 0.3333, 0.1653], ["N", 0.0, 0.5, 0.1789], ["N", 0.1667, 0.8333, 0.1789], ["N", 0.0, 0.0, 0.1789], ["N", 0.1667, 0.3333, 0.1789], ["N", 0.3333, 0.6667, 0.1789], ["N", 0.3333, 0.1667, 0.1789], ["N", 0.5, 0.5, 0.1789], ["N", 0.6667, 0.8333, 0.1789], ["N", 0.5, 0.0, 0.1789], ["N", 0.6667, 0.3333, 0.1789], ["N", 0.8333, 0.6667, 0.1789], ["N", 0.8333, 0.1667, 0.1789], ["Ga", 0.0, 0.5, 0.2204], ["Ga", 0.1667, 0.8333, 0.2204], ["Ga", 0.0, 0.0, 0.2204], ["Ga", 0.1667, 0.3333, 0.2204], ["Ga", 0.3333, 0.6667, 0.2204], ["Ga", 0.3333, 0.1667, 0.2204], ["Ga", 0.5, 0.5, 0.2204], ["Ga", 0.6667, 0.8333, 0.2204], ["Ga", 0.5, 0.0, 0.2204], ["Ga", 0.6667, 0.3333, 0.2204], ["Ga", 0.8333, 0.6667, 0.2204], ["Ga", 0.8333, 0.1667, 0.2204], ["N", 0.1667, 0.6667, 0.234], ["N", 0.3333, 1.0, 0.234], ["N", 0.1667, 0.1667, 0.234], ["N", 0.3333, 0.5, 0.234], ["N", 0.5, 0.8333, 0.234], ["N", 0.5, 0.3333, 0.234], ["N", 0.6667, 0.6667, 0.234], ["N", 0.8333, 1.0, 0.234], ["N", 0.6667, 0.1667, 0.234], ["N", 0.8333, 0.5, 0.234], ["N", 0.0, 0.8333, 0.234], ["N", 1.0, 0.3333, 0.234], ["H", 0.3333, 1.0, 0.2557], ["H", 0.1667, 0.1667, 0.2557], ["H", 0.3333, 0.5, 0.2557], ["H", 0.5, 0.8333, 0.2557], ["H", 0.6667, 0.6667, 0.2557], ["H", 0.6667, 0.1667, 0.2557], ["H", 0.8333, 0.5, 0.2557], ["H", 0.0, 0.8333, 0.2557], ["H", 1.0, 0.3333, 0.2557], ["Hf", 0.674, 0.6221, 0.9349], ["Hf", 0.2315, 0.4122, 0.8203], ["O", 0.7868, 0.6173, 0.7475], ["O", 0.0002, 0.349, 0.681], ["O", 0.7823, 0.0007, 0.8657], ["O", 0.1567, 0.6884, 0.6879], ["O", 0.2474, 0.5615, 0.9058], ["O", 0.1685, 0.2212, 0.6936], ["O", 0.4836, 0.787, 0.8589], ["O", 0.5752, 0.7138, 0.9129], ["In", 0.0796, 0.4171, 0.8811], ["In", 0.0841, 0.0574, 0.8169], ["O", 0.4611, 0.3079, 0.8464], ["In", 0.9996, 0.8388, 0.9406], ["O", 0.0439, 0.3559, 0.8004], ["O", 0.2561, 0.0769, 0.7448], ["In", 0.6882, 0.8781, 0.8316], ["O", 0.5125, 0.4989, 0.9611], ["O", 0.6705, 0.351, 0.6336], ["O", 0.8423, 0.1868, 0.9605], ["O", 0.5824, 0.2556, 0.7455], ["Hf", 0.3447, 0.7405, 0.8284], ["O", 0.1675, 0.3384, 0.9619], ["O", 0.4282, 0.9022, 0.753], ["O", 0.9816, 0.527, 0.9066], ["O", 0.8442, 0.9993, 0.6825], ["O", 0.8831, 0.0174, 0.8055], ["In", 0.5818, 0.0843, 0.7739], ["O", 0.0451, 0.8908, 0.791], ["O", 0.6791, 0.805, 0.9624], ["O", 0.9815, 0.481, 0.9619], ["In", 0.0058, 0.1793, 0.6594], ["O", 0.0048, 0.498, 0.6325], ["O", 0.5081, 0.3664, 0.6879], ["O", 0.1859, 0.5583, 0.8447], ["O", 0.3777, 0.0012, 0.6929], ["O", 0.7481, 0.0984, 0.7437], ["Hf", 0.8219, 0.3433, 0.9348], ["O", 0.635, 0.7502, 0.7473], ["O", 0.3506, 0.1816, 0.96], ["In", 0.2432, 0.4059, 0.7206], ["In", 0.1681, 0.5464, 0.6602], ["O", 0.4361, 0.5382, 0.8361], ["O", 0.9278, 0.2609, 0.9083], ["O", 0.5384, 0.851, 0.6928], ["O", 0.8245, 0.1693, 0.6354], ["In", 0.3317, 0.3435, 0.9394], ["O", 0.7002, 0.1875, 0.6873], ["O", 0.4184, 0.4281, 0.7426], ["In", 0.425, 0.6033, 0.8819], ["O", 0.2922, 0.6029, 0.7939], ["O", 0.6624, 0.8465, 0.6363], ["O", 0.8339, 0.6945, 0.6357], ["In", 0.5033, 0.683, 0.6612], ["O", 0.15, 0.8008, 0.9571], ["O", 0.2069, 0.0659, 0.8496], ["In", 0.5246, 0.8215, 0.9425], ["O", 0.5889, 0.1015, 0.8479], ["In", 0.2315, 0.9111, 0.7751], ["In", 0.8399, 0.8014, 0.7752], ["Hf", 0.7378, 0.1454, 0.8746], ["O", 0.9284, 0.8096, 0.7054], ["O", 0.9207, 0.9882, 0.7461], ["Hf", 0.2838, 0.9824, 0.6546], ["O", 0.8653, 0.7514, 0.9071], ["O", 0.5386, 0.8694, 0.8018], ["O", 0.7089, 0.4678, 0.9187], ["In", 0.874, 0.2771, 0.7173], ["In", 0.8989, 0.4102, 0.8208], ["O", 0.7656, 0.2545, 0.7895], ["In", 0.0917, 0.0215, 0.7175], ["In", 0.9714, 0.6482, 0.7128], ["O", 0.003, 0.0052, 0.9604], ["O", 0.1406, 0.7455, 0.7453], ["O", 0.83, 0.6727, 0.963], ["O", 0.1714, 0.3344, 0.6349], ["O", 0.6617, 0.2977, 0.9619], ["In", 0.3341, 0.3321, 0.6605], ["In", 0.5284, 0.2015, 0.704], ["O", 0.2905, 0.609, 0.7365], ["In", 0.6746, 0.5122, 0.6583], ["Hf", 0.8972, 0.8529, 0.6643], ["In", 0.6437, 0.0076, 0.6593], ["O", 0.7056, 0.7132, 0.812], ["O", 0.165, 0.1992, 0.9117], ["In", 0.4062, 0.0908, 0.8374], ["O", 0.4802, 0.0061, 0.6359], ["O", 0.1682, 0.8249, 0.6315], ["In", 0.7606, 0.4327, 0.7669], ["O", 0.6686, 0.6753, 0.6841], ["O", 0.9528, 0.5566, 0.7907], ["In", 0.0013, 0.1716, 0.9383], ["O", 0.4995, 0.504, 0.6355], ["O", 0.0538, 0.3169, 0.7432], ["O", 0.3277, 0.1647, 0.6353], ["O", 0.2354, 0.256, 0.7973], ["In", 0.3965, 0.2609, 0.7688], ["O", 0.4944, 0.9805, 0.9583], ["O", 0.3782, 0.1298, 0.8983], ["O", 0.5868, 0.4178, 0.7908], ["In", 0.9231, 0.1695, 0.7749], ["In", 0.8343, 0.3546, 0.6561], ["In", 0.7316, 0.9239, 0.7204], ["In", 0.4865, 0.1432, 0.9348], ["In", 0.1032, 0.5396, 0.7644], ["O", 0.342, 0.6711, 0.6349], ["In", 0.6085, 0.5664, 0.7234], ["O", 0.1704, 0.309, 0.8566], ["O", 0.3276, 0.5098, 0.6815], ["O", 0.9761, 0.0061, 0.6336], ["In", 0.4573, 0.7297, 0.7663], ["In", 0.3261, 0.806, 0.7144], ["O", 0.4141, 0.1037, 0.792], ["Hf", 0.5959, 0.4954, 0.828], ["O", 0.2801, 0.8697, 0.8205], ["O", 0.8845, 0.3312, 0.8589], ["O", 0.4248, 0.4266, 0.8988], ["O", 0.8183, 0.4967, 0.6849], ["Hf", 0.2984, 0.2305, 0.8787], ["O", 0.919, 0.4613, 0.7364], ["O", 0.7745, 0.5209, 0.8455], ["O", 0.1132, 0.9689, 0.6735], ["In", 0.1545, 0.6204, 0.9379], ["O", 0.6639, 0.1752, 0.9115], ["O", 0.3354, 0.6742, 0.9612], ["In", 0.8464, 0.5752, 0.8857]]}, "definitions": "The barrier for holes is the channel's valence edge less the insulator's, and that for electrons is the insulator's conduction edge less the channel's. By our own rule, the glass's valence edge passes over one filled level for every 20 anions, which in oxides usually puts it 0.2 to 0.7 eV under the highest, and with nitrogen can put it further. Its conduction edge passes over up to as many empty levels that are spread over fewer than ten atoms.", "run_times": ["r²SCAN and HSE06 on the channel's crystal (4 atoms): 11 s on 16 vCPUs (Intel Xeon).", "melt, quench and vibrations of the glass with PET-MAD, 6 runs (117 atoms): 931 to 2,139 s each on 4 vCPUs (AMD EPYC, Intel Xeon).", "r²SCAN relaxation of the glass in the DFT code, 6 runs (117 atoms): 132 to 347 s each on 16 vCPUs (AMD EPYC, Intel Xeon).", "levels of the glass in the DFT code, once with HSE06 and twice with dielectric-dependent PBE0, 6 runs (117 atoms): 385 to 1,039 s each on 16 vCPUs (AMD EPYC, Intel Xeon).", "melt and quench of the insulator on the channel with PET-MAD, 10 runs (294 atoms): 788 to 3,379 s each on 16 vCPUs (AMD EPYC, Intel Xeon).", "r²SCAN relaxation of the stack in the DFT code, 10 runs (384 atoms): 342 to 1,810 s each on 16 vCPUs (AMD EPYC, Intel Xeon)."]}